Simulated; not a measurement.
{"property": "core-level binding energies and their shifts (XPS)", "surface": "hydroxylated MgO(111), with 13.1 bridging OH per nm²", "species": "What this step leaves on the surface.", "step": "First ligand exchange, on hydroxylated MgO(111), with 13.1 bridging OH per nm²: MgCp₂ binds at O–H and loses Cp as CpH", "equation": "O–H* + MgCp₂ → O–Mg(C₅H₅)* + CpH", "notation": "A star marks what is bound to the surface. Cp is cyclopentadienyl.", "molecules": ["MgCp₂, bis(cyclopentadienyl)magnesium", "CpH, cyclopentadiene"], "structure_from": "r²SCAN+rVV10 in our DFT code relaxed it, after a search with a learned potential. In that functional the step's energy is -0.80 eV, where a negative one is downhill. That doesn't show that the step occurs, and the product may have lower forms.", "series": ["Core levels after a step on several surfaces: MgCp₂ binds at X–H and loses Cp as CpH, changing the surface", "Core levels after a step on hydroxylated MgO(111), with 13.1 bridging OH per nm²: MgL₂ binds at O–H and loses L as HL, changing the ligand L", "Core levels after a step on hydroxylated MgO(111), with 13.1 bridging OH per nm²: MgCp₂ loses one Cp after another, the first as it arrives from the gas, changing the number of ligands already lost"], "slab": "The slab was cut from the bulk crystal, with 3 layers of Mg, of which the lowest is held. Both its outer planes are of OH. Here its cell has 48 O, 37 Mg, 28 H and 5 C in all, on 0.91 nm², which makes 1.09 of the added species per nm².", "definition": "A binding energy is the energy that takes one electron out of that atom's core shell, with the other electrons relaxed and the nuclei held, as in the main line of an X-ray photoelectron spectrum (XPS). It counts from the clean face's vacuum level, with the substrate's own lines held where they are on the clean face, as spectra are aligned in practice. A measured spectrum counts from the sample's Fermi level, and so lies several eV lower, so it's the distances between the lines here, the substrate's included, that compare with one. A shift is this line less the other, so that a positive one is a higher binding energy. Its initial-state part is the change in the depth of the shell's Kohn–Sham level without a hole, and its final-state part is the rest, which is negative where the hole is better screened. Satellites, multiplets and vibrations are left out.", "method": "Plane-wave PAW DFT in VASP 6.6.1, in r²SCAN, HSE06 and PBEsol, all on that one structure, with a cutoff of 450 eV, real-space projectors, Gaussian smearing of 0.05 eV, the Γ point, and the Coulomb kernel cut off across the vacuum. The PAW files are O, Mg_GW, H and C. Each energy is the difference of two self-consistent total energies, with and without the hole (ΔSCF). The hole is spherical and has no spin, and the rest of the core is frozen. The runs have no spin. The electron leaves the slab. Our own classical correction turns the thin slab, with a hole in every cell, into a thick solid with one hole. It treats the hole as a charge in a layered dielectric (after Komsa and Pasquarello, Phys. Rev. Lett. 110, 095505, 2013), whose permittivity is the slab's own answer to a field in r²SCAN. With a hole the bands' fillings are held, with few or no empty bands, so VASP's warnings of too few bands and of their order are expected. The energy is minimised until a step gains under 3 meV, or for at most 16 steps (twice, if those still gain over 30), in PBEsol from the ground state's orbitals, and then in each other functional from the last one's. That aims at the state which grows out of the ground state, though where the hole pulls an empty level down, electrons can drift into it. Charges are Bader's, from critic2, and count the hole's own. They're only a rough guide to a shift, since a hole makes its atom's basin swell, and the border between two atoms of one element moves easily. So a species' gain of Bader electrons overstates what the hole draws from the slab, most of all where its atom is bonded to the surface. A bond here is a distance within about 0.4 Å of the sum of two covalent radii.", "scale": "The calculation gives only differences, so each functional is made to match one measured line of each element, which no shift depends on: Mg 2p3/2 at 49.5 eV from the Fermi level in magnesium (as given by the X-Ray Data Booklet), with HSE06 made to match r²SCAN on MgCp2 gas instead; C 1s at 290.84 eV in CH4 gas (as given by Wang and Chong, 2025); O 1s at 539.9 eV in H2O gas (as given by Ozaki et al., 2016). ", "known_errors": "Our lab check was on OH, water and small molecules on oxides, half of them on TiO₂. r²SCAN missed 14 measured shifts between two lines of one element in one sample by 0.30 eV on average, or 11% of their mean size (HSE06 by 0.31 eV and PBEsol by 0.29 eV), and by 1.1 at most, and had the right sign in 14 of the 14 of 0.2 eV or more. It missed 4 distances between lines of unlike elements by 0.34 eV on average, or 0.16% (HSE06 by 0.26 eV and PBEsol by 0.53 eV), and by 0.5 at most. That met our own marks. It had no case like this one, with such a species on this sort of substrate, so these values' errors may be larger. The scale of Mg is set in a metallic crystal, and carries over to other materials less well. On such scales r²SCAN's binding energies of gases were off from measurements by -0.1 to +0.1 eV for Sn, -1.2 to -0.3 eV for Ti, -1.1 to -0.3 eV for Cr, +0.3 to +0.4 eV for Fe and +0.2 to +0.9 eV for Co (at most 0.3%), and no other element was tested. A distance between such a line and another element's has that error too, and shifts between like compounds should be surer. On the molecules by which we chose the PAW files, r²SCAN's shifts differed on average from those of all-electron PySCF, whose whole core relaxes, by 0.29 eV for Mg (12%; 4 molecules; 0.07 eV in the final-state part alone), 0.05 eV for C (1%; 10 molecules; 0.03 eV in the final-state part alone) and 0.03 eV for O (2%; 8 molecules; 0.05 eV in the final-state part alone). In tests on a few insulators and semiconductors, a line moved by 0.03 eV on average and 0.16 at most with the holes twice as far apart, at the same coverage (21 holes, in PBEsol); by 0.03 eV on average and 0.10 at most with a thicker slab (9 holes, in PBEsol); by 0.01 eV on average and 0.08 at most with a finer k-mesh (15 holes, in PBEsol); by 0.03 eV on average and 0.13 at most with a cutoff of 600 eV and exact projectors (9 holes, in r²SCAN). Between our thin slabs of one compound, the distance of the substrate's own lines from each other varies by up to about 0.4 eV (0.7 in SrTiO₃). No shift of a surface species from a free molecule was checked against measurements, and such a one also has the error of the face's vacuum level. The lines are for this coverage, and include the field of the species in the other cells. In three PBEsol tests outside metals, a quarter of the coverage moved a line by 0.14 to 0.37 eV, or 14 to 27% of the species' change to the vacuum level. A line also depends on its structure: bonds 0.02 Å shorter moved one molecule's Hf 4f by 0.22 eV.", "substrate": {"about": "Its own lines are of a hole on one atom near the clean slab's middle, which is only 3 Å under its outermost atoms, moved by their initial-state shifts to the mean of that element's atoms there.", "binding_energy_eV": {"Mg 2p3/2": {"r²SCAN": 51.51, "HSE06": 51.55, "PBEsol": 51.35}, "O 1s": {"r²SCAN": 532.23, "HSE06": 532.09, "PBEsol": 532.36}}, "electronic_permittivity_in_the_slab's_middle_in_r²SCAN": 2.9, "change_of_the_vacuum_level_from_the_clean_face's_in_r²SCAN_eV": 1.74}, "lines": [{"line": "Mg 2p3/2", "atom": "Mg1", "which_is": "Mg in C5H5Mg, bonded to 5 C, and to 3 O of the surface", "atoms_like_it_with_itself": 1, "bond_lengths_ang": {"C": [2.39, 2.41, 2.43, 2.46, 2.47], "surface O": [1.89, 2.08, 2.09]}, "height_over_the_clean_face's_outermost_heavy_atom_ang": 1.3, "binding_energy_eV": {"r²SCAN": 52.72, "HSE06": 52.76, "PBEsol": 52.54}, "shifts": [{"from": "the substrate's own line", "eV": {"r²SCAN": 1.2, "HSE06": 1.21, "PBEsol": 1.19}, "initial-state_part_in_r²SCAN_eV": 1.05, "final-state_part_in_r²SCAN_eV": 0.15}, {"from": "free MgCp2's Mg bonded to 10 C", "eV": {"r²SCAN": -3.95, "HSE06": -3.9, "PBEsol": -3.97}, "initial-state_part_in_r²SCAN_eV": -3.32, "final-state_part_in_r²SCAN_eV": -0.63}], "in_r²SCAN": {"bader_charge_without_and_with_the_hole_e": [1.66, 2.22], "species'_gain_of_bader_electrons_with_the_hole": 0.23, "correction_for_the_hole's_images_already_included_eV": 3.4}}, {"line": "C 1s", "atom": "C2", "which_is": "C in C5H5Mg, bonded to H, 2 C and Mg", "atoms_like_it_with_itself": 5, "bond_lengths_ang": {"H": [1.08], "C": [1.41, 1.42], "Mg": [2.43]}, "height_over_the_clean_face's_outermost_heavy_atom_ang": 3.4, "binding_energy_eV": {"r²SCAN": 287.39, "HSE06": 287.42, "PBEsol": 287.46}, "shifts": [{"from": "free MgCp2's C bonded to H, 2 C and Mg", "eV": {"r²SCAN": -2.58, "HSE06": -2.59, "PBEsol": -2.62}, "initial-state_part_in_r²SCAN_eV": -1.86, "final-state_part_in_r²SCAN_eV": -0.72}], "in_r²SCAN": {"bader_charge_without_and_with_the_hole_e": [-0.19, -1.28], "species'_gain_of_bader_electrons_with_the_hole": 0.09, "range_of_the_like_atoms'_initial-state_shifts_from_this_one_eV": [-0.03, 0.04], "correction_for_the_hole's_images_already_included_eV": 3.67}}, {"line": "O 1s", "atom": "O3", "which_is": "surface O bonded to H and 3 Mg, and to Mg of the species", "atoms_like_it_with_itself": 2, "bond_lengths_ang": {"H": [0.96], "Mg": [2.08, 2.13, 2.17], "species Mg": [2.09]}, "height_over_the_clean_face's_outermost_heavy_atom_ang": 0.1, "binding_energy_eV": {"r²SCAN": 534.65, "HSE06": 534.53, "PBEsol": 534.6}, "shifts": [{"from": "the substrate's own line", "eV": {"r²SCAN": 2.42, "HSE06": 2.44, "PBEsol": 2.23}, "initial-state_part_in_r²SCAN_eV": 1.75, "final-state_part_in_r²SCAN_eV": 0.67}], "in_r²SCAN": {"bader_charge_without_and_with_the_hole_e": [-1.47, -0.96], "correction_for_the_hole's_images_already_included_eV": 3.24}}, {"line": "O 1s", "atom": "O4", "which_is": "surface O bonded to 3 Mg, and to Mg of the species", "atoms_like_it_with_itself": 1, "bond_lengths_ang": {"Mg": [1.98, 1.98, 1.98], "species Mg": [1.89]}, "height_over_the_clean_face's_outermost_heavy_atom_ang": 0.0, "binding_energy_eV": {"r²SCAN": 531.25, "HSE06": 531.12, "PBEsol": 531.42}, "shifts": [{"from": "the substrate's own line", "eV": {"r²SCAN": -0.98, "HSE06": -0.97, "PBEsol": -0.95}, "initial-state_part_in_r²SCAN_eV": -1.06, "final-state_part_in_r²SCAN_eV": 0.08}], "in_r²SCAN": {"bader_charge_without_and_with_the_hole_e": [-1.62, -0.89], "correction_for_the_hole's_images_already_included_eV": 3.19}}], "agreement_of_the_functionals": {"shifts_whose_sign_they_agree_on": 5, "shifts_whose_sign_they_disagree_on": 0, "their_mean_span": "0.07 eV, or 3% of the shifts' mean size"}, "clean_face's_top_atoms'_binding_energies_in_r²SCAN_eV": ["O bonded to H and 3 Mg, 0.0 Å deep: 534.41", "Mg bonded to 6 O, 1.1 Å deep: 51.65", "O bonded to 6 Mg, 2.3 Å deep: 532.23"], "structure": {"about": "In Å, with z along the outward normal. The atoms with lines are numbered, and the rest of the species and the slab's nearest atoms follow.", "cell_ang": [[10.276, 0.0, 0.0], [-5.138, 8.899, 0.0], [0.0, 0.0, 22.0]], "atoms": ["Mg1 0.00 0.00 0.00", "C2 0.25 1.21 2.09", "O3 1.04 1.41 -1.13", "O4 -1.41 0.00 -1.25", "C -0.87 0.35 2.20", "C 1.41 0.42 1.99", "C 1.02 -0.94 2.03", "C -0.39 -0.98 2.16", "H -1.90 0.65 2.30", "H 0.22 2.29 2.12", "H 2.43 0.78 1.93", "H 1.68 -1.80 2.02", "H -1.00 -1.87 2.26", "H 1.57 1.81 -0.43", "Mg -3.13 0.00 -2.25", "Mg -0.69 -1.48 -2.35", "Mg -0.69 1.48 -2.35", "Mg 1.95 0.00 -2.37", "O 1.04 -1.40 -1.13", "Mg 1.90 2.97 -2.37", "H 1.58 -1.80 -0.43", "H 3.62 0.00 -0.31", "H -1.47 -2.81 -0.34", "O 0.25 0.00 -3.54", "O -2.36 -1.49 -3.57", "O -2.36 1.50 -3.57", "O 3.62 0.00 -1.26", "O 3.58 2.94 -1.25", "H -1.48 2.82 -0.33", "O 2.78 1.49 -3.54", "O 0.21 2.96 -3.54", "O -1.51 -2.98 -1.27", "O -1.51 2.99 -1.27", "O 1.05 4.43 -1.27", "H -3.91 -1.43 -0.31", "H -3.91 1.44 -0.31", "O -4.06 -1.49 -1.25"]}, "run_times": ["the ground state of a slab in VASP, in PBEsol and then r²SCAN and then HSE06, with its answer to a field (118 atoms): 562 s on 16 vCPUs (AMD EPYC).", "a core hole of a slab in VASP, in PBEsol and then r²SCAN and then HSE06, 4 runs (118 atoms): 286 to 379 s each on 16 vCPUs (AMD EPYC)."]}